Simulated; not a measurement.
{"formula": "CuAu7", "space_group": "Fm-3m", "property": "Mössbauer parameters", "of": {"nucleus": "197Au"}, "method": {"name": "r²SCAN", "program": "dft", "known_error": "Those of linear gold(I) were 11 to 38% too small, and those of square-planar gold(III) up to 1.9 mm/s off, most of all where the measured one is near zero."}, "notes": ["Spin–orbit coupling is left out, which can move the gradients at and beside Au. In our tests it moved some heavy elements' by next to nothing, and Bi's in Bi₂Se₃ by over half."], "structure": {"cell": {"a": 8.146}, "sites": [["Cu", "4a", 0, 0, 0], ["Au", "4b", 0.5, 0.5, 0.5], ["Au", "24d", 0, 0.25, 0.25]], "relaxed_in": "r²SCAN", "starting_structure": "a calculated one from the Alexandria database"}, "values": {"sites": {"Au1": {"isomer_shift_mm_per_s": null, "quadrupole_splitting_mm_per_s": 0}, "Au2": {"isomer_shift_mm_per_s": null, "quadrupole_splitting_mm_per_s": 0.58, "Vzz_1e21_V_per_m2": 5.43, "asymmetry": 0.02, "Vzz_axis": "along ⟨110⟩ (towards a neighbouring Cu)"}}}, "ground_state": {"method": "r²SCAN", "program": "dft", "energy_above_hull_meV_per_atom": 22, "magnetic_order": "none"}, "notes_on_the_results": {"notes": ["The parameters are for atoms at rest. Velocities are for the γ ray of 77.3 keV. The splitting has the sign of eQVzz, for the ground level's tabulated quadrupole moment Q of +547 mb (Stone, IAEA, INDC(NDS)-0833, 2021). A site's number counts its element's sites in the structure's order.", "At Au1 the isomer shift comes out as −0.95 mm/s.", "At Au2 the isomer shift comes out as −0.41 mm/s.", "By Löwdin's projections in the DFT code, Au1's d orbitals hold 9.77 electrons; Au2's d orbitals hold 9.77 electrons, and dxy + dx²−y² − (dxz + dyz)/2 − dz² is −0.01, with z along the axis of Vzz. These counts move charge from anions to cations, so they compare only between sites with like neighbours, and to about 0.03 electron. A positive imbalance makes Vzz more positive, but uneven p orbitals, which aren't counted, often outweigh it.", "The isomer shift is against a source in Pt, from the density at the nucleus by a straight line that is fitted to the measured shifts of 12 sites. It misses those by nearly a fifth of their range, so the shift isn't given as a value."]}, "run_times": {"this_property": ["r²SCAN single point with electric field gradients (8 atoms, 14×14×14 k-mesh): 57 s on 4 vCPUs (Intel Xeon).", "r²SCAN single point with electric field gradients on a coarser k-mesh as a check (8 atoms, 11×11×11 k-mesh): 43 s on 4 vCPUs (Intel Xeon).", "r²SCAN single point (8 atoms, 9×9×9 k-mesh): 9 s on 4 vCPUs (AMD EPYC).", "Together these used 7.3 vCPU-minutes."]}}